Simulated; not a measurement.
{"capacitor": "A film of tetragonal (P4mm) BaTiO₃ (001), 16 cation planes thick, ending in TiO₂ below and BaO above, at the polar bulk's lattice, between Rh-ended RhAl(001) electrodes", "model": "It's a periodic stack at 0 K, which starts as one domain with abrupt, coherent interfaces, though the search may move their outermost anions. One slab of the electrode joins the film's top to the next image's bottom, which shorts the capacitor. The cell's area is 15.7 Å², each plane has 1 of the film's cations, and the electrodes are strained onto it. All but three planes at each face of the film move sideways as one, so in its middle the octahedra can't tilt, nor the film polarise in its plane. Each electrode is centred on the fourfold axis of a simple perovskite's cell, and the stack is held to whatever symmetry it has.", "method": "Plane-wave PAW DFT in VASP 6.6.1 at 520 eV, with 9 irreducible k-points, Gaussian smearing of 0.15 eV and no spin. For each face the learned potential PET-MAD proposed structures, from the registries that keep a simple perovskite's fourfold axis, at one orientation of the electrode. The whole stack's atoms and its third cell vector were then relaxed in r²SCAN+rVV10, with PET-MAD proposing the steps. Every other method is a single point on that structure. A barrier is the distance from the Fermi level to the film's band edge, extrapolated to its outermost cations along the straight line of the electrostatic potential at its middle's atoms, whose slope is the field. In a polar (001) fluorite that line is fitted with a tail from each face, which falls to 31% a plane, so its field is the one that the middle would have without the faces' distortions. r²SCAN+rVV10's edges are those of a crystal that repeats the film's middle, on a Γ-centred mesh and without spin–orbit coupling. Each other method's edges are those, moved by its difference from r²SCAN+rVV10 in the bulk. r²SCAN+rVV10, PBEsol, LDA and RPBE, whose gaps are too small, are each self-consistent in the whole stack, as is TASK, whose gap is wider. The values with HSE06's edges keep r²SCAN+rVV10's potential and Fermi level in the stack. The polarisation is the Berry phase of the crystal that repeats the middle, and the displacement field adds the electrons' response to the film's field, by PBEsol's optical permittivity. A layer's offset is null where it lacks a fifth or more of the bulk's anions. A contact is a pair within 1.2 times the sum of its covalent radii, and isn't a bond where anions lie between two metals.", "known_errors": "These ideal interfaces miss our marks against measured ones, which are rough, oxidised and full of defects. Our 52 barriers with HSE06's edges are a mean of 0.6 eV (28%) off, counting three that we couldn't calculate as wholly wrong, and their changes between electrodes 0.47 eV (94%), with 71% of signs right. In GaN the Fermi level always came out too near the valence band, by up to 1.2 eV. In our own tests, HSE06 in the whole stack differed from its edges alone by a mean of 0.15 eV, and by up to 0.7 (25%). An electrode twice as thick moved two stacks' barriers by up to 0.07 eV (3%), and Quantum ESPRESSO matched VASP's PBEsol barriers to a mean of 0.01 eV (under 1%). The barriers' changes on switching also miss our mark. Eight are a mean of 0.7 eV (130%) from measured ones, which is worse than guessing no change. SrRuO₃'s screening length on BaTiO₃ is 2.1 and 3.4 times two measured ones. An electrode twice as thick moved two stacks' changes by 0.05 eV (14 and 10%). Faces of nearly the same energy can have very different barriers, and the search can miss a lower one. Between HfO₂, Hf₀.₅Zr₀.₅O₂ and ZrO₂ on one electrode, beyond the usual shift between those films, 30% of the barriers differed by over 0.25 eV (14% of their mean), and the worst by 2.5 eV, which can reverse the change on switching. So such a difference may come from the face that was found, and not from the film or electrode.", "numerical_checks": {"polarised_upwards": "The relaxation took 6 DFT points, and left a largest force of 0.022 eV/Å. A single point with spin kept some moments, but changed the energy by under 0.005 eV a cell, which is too little to tell whether the stack is magnetic. A finer k-mesh moves PBEsol's barriers by up to 0.037 eV (2.0% of its gap), and the voltage across the film from 0.173 to 0.175 V (by 1%).", "polarised_downwards": "The relaxation took 11 DFT points, and left a largest force of 0.012 eV/Å. A single point with spin kept some moments, but changed the energy by under 0.005 eV a cell, which is too little to tell whether the stack is magnetic. A finer k-mesh moves PBEsol's barriers by up to 0.038 eV (2.1% of its gap), and the voltage across the film from 0.183 to 0.185 V (by 1%)."}, "doubts": ["The electrode is strained by up to 5.7%.", "Some of these results are doubtful; see the notes after them."], "the_film's_bulk": {"lattice": "stress-free", "atoms_in_its_cell": 5, "that_cell's_r²SCAN+rVV10_edges_A": [3.965, 3.965, 4.061], "angles_deg": [90.0, 90.0, 90.0], "gaps_eV": {"r²SCAN+rVV10": 2.23, "PBEsol": 1.83, "LDA": 1.78, "RPBE": 1.91, "TASK": 2.62, "HSE06": 3.33}, "the_polar_phase's_r²SCAN+rVV10_polarisation_across_the_film_uC_per_cm2": 34.4, "its_PBEsol_optical_permittivity": 5.65}, "the_electrodes": {"crystal": "CsCl-type RhAl", "face": "Rh-ended RhAl(001)", "r²SCAN+rVV10_bulk_a_b_c_A": [2.975, 2.975, 2.975], "principal_strains_to_fit_the_film_percent": [-5.7, -5.7], "atomic_planes": 7, "atoms_in_its_first_plane": {"Rh": 2}}, "polarised_upwards": {"outcome": "It stays polar, with 103% of the bulk's polarisation across its middle.", "between_the_outermost_cation_planes_A": 30.41, "barriers_at_the_bottom_and_top_eV": {"HSE06's edges on r²SCAN+rVV10's line-up": {"for_electrons": [0.71, 0.86], "for_holes": [2.63, 2.48]}, "r²SCAN+rVV10": {"for_electrons": [0.32, 0.47], "for_holes": [1.91, 1.76]}, "PBEsol": {"for_electrons": [0.22, 0.4], "for_holes": [1.6, 1.43]}, "LDA": {"for_electrons": [0.2, 0.32], "for_holes": [1.58, 1.46]}, "RPBE": {"for_electrons": [0.26, 0.42], "for_holes": [1.66, 1.49]}, "TASK": {"for_electrons": [0.44, 0.49], "for_holes": [2.19, 2.14]}, "PBEsol_on_a_finer_k-mesh": {"for_electrons": [0.26, 0.43], "for_holes": [1.57, 1.39]}}, "upward_field_in_the_film_MV_per_cm": {"r²SCAN+rVV10": 0.5, "PBEsol": 0.6, "LDA": 0.4, "RPBE": 0.5, "TASK": 0.2}, "r²SCAN+rVV10_in_the_middle": {"upward_polarisation_of_its_structure_at_no_field_uC_per_cm2": 35.4, "upward_displacement_field_uC_per_cm2": 35.6, "strain_across_the_film_percent": 0.1}, "r²SCAN+rVV10_cation_planes_from_the_bottom": {"height_A": [0.0, 1.95, 4.06, 6.02, 8.13, 10.09, 12.19, 14.15, 16.25, 18.22, 20.32, 22.28, 24.39, 26.35, 28.47, 30.41], "cations'_offset_above_their_layer's_anions_A": [0.11, 0.12, 0.15, 0.13, 0.15, 0.13, 0.15, 0.13, 0.15, 0.13, 0.15, 0.13, 0.14, 0.14, 0.14, 0.14], "that_offset_in_the_bulk_A": [0.14, 0.13, 0.14, 0.13, 0.14, 0.13, 0.14, 0.13, 0.14, 0.13, 0.14, 0.13, 0.14, 0.13, 0.14, 0.13], "states_at_the_Fermi_level_per_eV_and_cation": [0.16, 0.0061, 0.0095, 0.00016, 0.00052, 6.9e-06, 3.5e-05, 4.2e-07, 6.8e-06, 1.5e-07, 6.7e-05, 4.7e-06, 0.001, 0.00049, 0.017, 0.054], "cations'_mean_Bader_charge_e": [2.17, 1.57, 2.28, 1.56, 2.29, 1.56, 2.29, 1.56, 2.28, 1.56, 2.28, 1.56, 2.28, 1.56, 2.27, 1.5]}, "r²SCAN+rVV10_interfaces": {"bottom": {"outermost_cations_to_the_electrode's_first_plane_A": 2.19, "that_plane's_buckling_A": 0.01, "outermost_non-metals'_heights_beyond_those_cations_A": {"O": [0.1, 0.11]}, "contacts_from_the_film_to_the_electrode": [{"pair": "O–Rh", "per_nm2": 12.7, "shortest_and_mean_A": [2.08, 2.08]}, {"pair": "Ti–Rh", "per_nm2": 25.4, "shortest_and_mean_A": [2.95, 2.95]}], "Bader_charge_of_the_electrode's_nearer_half_e_per_nm2": 1.7, "outermost_non-metals'_mean_Bader_charges_e": {"O": -1.19}, "search": "Of 4 structures relaxed on PET-MAD, no other was distinct and low enough to try in DFT."}, "top": {"outermost_cations_to_the_electrode's_first_plane_A": 3.02, "that_plane's_buckling_A": 0.06, "outermost_non-metals'_heights_beyond_those_cations_A": {"O": [-0.14]}, "contacts_from_the_film_to_the_electrode": [{"pair": "Ba–Rh", "per_nm2": 31.8, "shortest_and_mean_A": [3.05, 3.89]}], "Bader_charge_of_the_electrode's_nearer_half_e_per_nm2": -1.95, "outermost_non-metals'_mean_Bader_charges_e": {"O": -1.23}, "search": "Of 4 structures relaxed on PET-MAD, no other was distinct and low enough to try in DFT."}}, "r²SCAN+rVV10_structure": {"formula": "Ti8O24Ba8Rh8Al6", "cell_A": [[3.965, 0.0, 0.0], [0.0, 3.965, 0.0], [0.0, 1.983, 44.915]], "atoms_x_y_z_A": "Rh 1.98 3.97 -5.23; Rh 0.00 1.98 -5.22; Al 1.98 1.98 -3.66; Al 0.00 3.97 -3.64; Rh 1.98 3.97 -2.19; Rh 0.00 1.98 -2.18; O 1.98 3.97 -0.11; O 0.00 1.98 -0.10; Ti 1.98 1.98 0.00; O 1.98 1.98 1.84; Ba 0.00 3.97 1.95; O 1.98 3.97 3.91; O 0.00 1.98 3.91; Ti 1.98 1.98 4.06; O 1.98 1.98 5.89; Ba 0.00 3.97 6.02; O 1.98 3.97 7.98; O 0.00 1.98 7.98; Ti 1.98 1.98 8.13; O 1.98 1.98 9.96; Ba 0.00 3.97 10.09; O 1.98 3.97 12.04; O 0.00 1.98 12.04; Ti 1.98 1.98 12.19; O 1.98 1.98 14.02; Ba 0.00 3.97 14.15; O 1.98 3.97 16.11; O 0.00 1.98 16.11; Ti 1.98 1.98 16.25; O 1.98 1.98 18.09; Ba 0.00 3.97 18.22; O 1.98 3.97 20.17; O 0.00 1.98 20.17; Ti 1.98 1.98 20.32; O 1.98 1.98 22.15; Ba 0.00 3.97 22.28; O 1.98 3.97 24.24; O 0.00 1.98 24.24; Ti 1.98 1.98 24.39; O 1.98 1.98 26.22; Ba 0.00 3.97 26.35; O 1.98 3.97 28.33; O 0.00 1.98 28.33; Ti 1.98 1.98 28.47; O 1.98 1.98 30.27; Ba 0.00 3.97 30.41; Rh 1.98 1.98 33.40; Rh 0.00 3.97 33.46; Al 1.98 3.97 34.91; Al 0.00 1.98 34.91; Rh 1.98 1.98 36.56; Rh 0.00 3.97 36.58; Al 1.98 3.97 38.11; Al 0.00 1.98 38.11"}}, "polarised_downwards": {"outcome": "Its polarisation reversed.", "between_the_outermost_cation_planes_A": 30.41, "barriers_at_the_bottom_and_top_eV": {"HSE06's edges on r²SCAN+rVV10's line-up": {"for_electrons": [0.71, 0.86], "for_holes": [2.63, 2.48]}, "r²SCAN+rVV10": {"for_electrons": [0.31, 0.47], "for_holes": [1.92, 1.76]}, "PBEsol": {"for_electrons": [0.22, 0.4], "for_holes": [1.61, 1.43]}, "LDA": {"for_electrons": [0.19, 0.33], "for_holes": [1.59, 1.45]}, "RPBE": {"for_electrons": [0.25, 0.42], "for_holes": [1.66, 1.49]}, "TASK": {"for_electrons": [0.43, 0.5], "for_holes": [2.2, 2.13]}, "PBEsol_on_a_finer_k-mesh": {"for_electrons": [0.26, 0.44], "for_holes": [1.57, 1.39]}}, "upward_field_in_the_film_MV_per_cm": {"r²SCAN+rVV10": 0.5, "PBEsol": 0.6, "LDA": 0.4, "RPBE": 0.6, "TASK": 0.2}, "r²SCAN+rVV10_in_the_middle": {"upward_polarisation_of_its_structure_at_no_field_uC_per_cm2": 35.4, "upward_displacement_field_uC_per_cm2": 35.6, "strain_across_the_film_percent": 0.0}, "r²SCAN+rVV10_cation_planes_from_the_bottom": {"height_A": [0.0, 1.95, 4.06, 6.03, 8.13, 10.09, 12.19, 14.15, 16.25, 18.22, 20.32, 22.28, 24.38, 26.35, 28.47, 30.41], "cations'_offset_above_their_layer's_anions_A": [0.11, 0.12, 0.15, 0.13, 0.15, 0.13, 0.15, 0.13, 0.15, 0.13, 0.15, 0.13, 0.14, 0.14, 0.14, 0.14], "that_offset_in_the_bulk_A": [-0.14, -0.13, -0.14, -0.13, -0.14, -0.13, -0.14, -0.13, -0.14, -0.13, -0.14, -0.13, -0.14, -0.13, -0.14, -0.13], "states_at_the_Fermi_level_per_eV_and_cation": [0.16, 0.0061, 0.0095, 0.00016, 0.00053, 7e-06, 3.5e-05, 4.2e-07, 6.8e-06, 1.4e-07, 6.5e-05, 4.6e-06, 0.00098, 0.00048, 0.016, 0.054], "cations'_mean_Bader_charge_e": [2.17, 1.57, 2.28, 1.56, 2.29, 1.56, 2.29, 1.56, 2.29, 1.56, 2.29, 1.56, 2.28, 1.56, 2.27, 1.51]}, "r²SCAN+rVV10_interfaces": {"bottom": {"outermost_cations_to_the_electrode's_first_plane_A": 2.19, "that_plane's_buckling_A": 0.01, "outermost_non-metals'_heights_beyond_those_cations_A": {"O": [0.1, 0.11]}, "contacts_from_the_film_to_the_electrode": [{"pair": "O–Rh", "per_nm2": 12.7, "shortest_and_mean_A": [2.08, 2.08]}, {"pair": "Ti–Rh", "per_nm2": 25.4, "shortest_and_mean_A": [2.95, 2.95]}], "Bader_charge_of_the_electrode's_nearer_half_e_per_nm2": 1.69, "outermost_non-metals'_mean_Bader_charges_e": {"O": -1.19}, "search": "Of 4 structures relaxed on PET-MAD, no other was distinct and low enough to try in DFT."}, "top": {"outermost_cations_to_the_electrode's_first_plane_A": 3.02, "that_plane's_buckling_A": 0.05, "outermost_non-metals'_heights_beyond_those_cations_A": {"O": [-0.14]}, "contacts_from_the_film_to_the_electrode": [{"pair": "Ba–Rh", "per_nm2": 31.8, "shortest_and_mean_A": [3.05, 3.89]}], "Bader_charge_of_the_electrode's_nearer_half_e_per_nm2": -1.95, "outermost_non-metals'_mean_Bader_charges_e": {"O": -1.23}, "search": "Of 4 structures relaxed on PET-MAD, no other was distinct and low enough to try in DFT."}}, "r²SCAN+rVV10_structure": {"formula": "Ba8O24Ti8Rh8Al6", "cell_A": [[3.965, 0.0, 0.0], [0.0, 3.965, 0.0], [0.0, 1.983, 44.914]], "atoms_x_y_z_A": "Al 1.98 1.98 -6.80; Al 0.00 0.00 -6.80; Rh 1.98 0.00 -5.23; Rh 0.00 1.98 -5.22; Al 1.98 1.98 -3.66; Al 0.00 0.00 -3.64; Rh 0.00 1.98 -2.19; Rh 1.98 0.00 -2.19; O 1.98 0.00 -0.11; O 0.00 1.98 -0.10; Ti 1.98 1.98 0.00; O 1.98 1.98 1.84; Ba 0.00 0.00 1.95; O 1.98 0.00 3.91; O 0.00 1.98 3.91; Ti 1.98 1.98 4.06; O 1.98 1.98 5.89; Ba 0.00 0.00 6.03; O 1.98 0.00 7.98; O 0.00 1.98 7.98; Ti 1.98 1.98 8.13; O 1.98 1.98 9.96; Ba 0.00 0.00 10.09; O 1.98 0.00 12.04; O 0.00 1.98 12.04; Ti 1.98 1.98 12.19; O 1.98 1.98 14.02; Ba 0.00 0.00 14.15; O 1.98 0.00 16.11; O 0.00 1.98 16.11; Ti 1.98 1.98 16.25; O 1.98 1.98 18.08; Ba 0.00 0.00 18.22; O 1.98 0.00 20.17; O 0.00 1.98 20.17; Ti 1.98 1.98 20.32; O 1.98 1.98 22.15; Ba 0.00 0.00 22.28; O 1.98 0.00 24.24; O 0.00 1.98 24.24; Ti 1.98 1.98 24.38; O 1.98 1.98 26.21; Ba 0.00 0.00 26.35; O 1.98 0.00 28.33; O 0.00 1.98 28.33; Ti 1.98 1.98 28.47; O 1.98 1.98 30.27; Ba 0.00 0.00 30.41; Rh 1.98 1.98 33.41; Rh 0.00 0.00 33.46; Al 1.98 0.00 34.92; Al 0.00 1.98 34.92; Rh 1.98 1.98 36.57; Rh 0.00 0.00 36.58"}}, "notes_on_the_results": {"doubts": ["With the film polarised upwards, in PBEsol, LDA and RPBE a band edge at a face is within 0.3 eV of the Fermi level or past it, which may pin those methods there.", "With the film polarised downwards, it didn't keep its starting state throughout. Its polarisation reversed.", "With the film polarised downwards, in PBEsol, LDA and RPBE a band edge at a face is within 0.3 eV of the Fermi level or past it, which may pin those methods there."]}, "run_times": ["r²SCAN+rVV10 relaxation of the film's bulk crystal in VASP (5 atoms): 494 s on 32 vCPUs (AMD EPYC).", "r²SCAN+rVV10, PBEsol, LDA, RPBE, TASK band edges of the film's bulk crystal in VASP (5 atoms): 51 s on 32 vCPUs (AMD EPYC).", "HSE06 band edges of the film's bulk crystal in VASP (5 atoms): 881 s on 32 vCPUs (AMD EPYC).", "r²SCAN+rVV10 Berry phases and PBEsol optical permittivity of the film's bulk crystal in VASP (5 atoms): 1,003 s on 32 vCPUs (AMD EPYC).", "r²SCAN+rVV10 relaxation of an electrode's bulk crystal in VASP (2 atoms): 98 s on 16 vCPUs (AMD EPYC).", "search for an interface's structure with the learned potential PET-MAD, 4 runs (31 to 32 atoms): 23 to 27 s each on 8 vCPUs (Intel Xeon).", "first relaxation of a capacitor with the learned potential PET-MAD, 2 runs (54 atoms): 18 to 22 s each on 8 vCPUs (Intel Xeon).", "r²SCAN+rVV10 relaxation of a capacitor in VASP, with steps from PET-MAD, 3 runs (54 atoms): 1,343 to 3,046 s each on 32 vCPUs (AMD EPYC).", "r²SCAN+rVV10 single point of a capacitor in VASP, with Bader charges by critic2, 2 runs (54 atoms): 293 to 371 s each on 32 vCPUs (AMD EPYC).", "PBEsol, LDA, RPBE single points of a capacitor in VASP, 2 runs (54 atoms): 329 to 422 s each on 32 vCPUs (AMD EPYC).", "PBEsol single point of a capacitor in VASP, 2 runs (54 atoms): 407 to 465 s each on 32 vCPUs (AMD EPYC).", "r²SCAN+rVV10 single point of a capacitor with spin in VASP, 2 runs (54 atoms): 848 to 1,419 s each on 32 vCPUs (AMD EPYC).", "TASK single point of a capacitor in VASP, 2 runs (54 atoms): 468 to 623 s each on 32 vCPUs (AMD EPYC).", "r²SCAN+rVV10 band edges and Berry phase of a crystal that repeats the film's middle in VASP, 2 runs (5 atoms): 116 to 172 s each on 32 vCPUs (AMD EPYC)."]}